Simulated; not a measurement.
{"formula": "BiCoO3", "space_group": "Pnma", "property": "lattice thermal conductivity", "of": {"temperature_K": 300}, "method": {"name": "harmonic phonons by finite displacements in r²SCAN+U", "program": "Our DFT code for the forces and phonopy 4.13 for the interpolation, with our own scripts for the force constants and sums", "known_error": "In our tests of r²SCAN, 11 of 136 crystals with a measured structure had an imaginary mode, and in 7 crystals whose lowest mode was at 20i to 73i cm⁻¹, VASP's lay within 9 cm⁻¹ of it."}, "notes": ["The vibrations are calculated without spin–orbit coupling, which can shift them with such heavy atoms.", "The remaining notes are on the crystal's structure and ground state.", "In our tests on oxides, the gap in r²SCAN with a U missed measured ones by 0.5 eV on average, and was about as often too wide as too narrow.", "r²SCAN+U can choose the wrong magnetic order, or give one to a crystal that really has none."], "caution": "The crystal's structure or ground state is in some doubt; see the notes after the results.", "values": {"conductivity_W_per_m_K": null}, "structure": {"cell": {"a": 5.529, "b": 7.914, "c": 5.389}, "sites": [["Bi", "4c", 0.0486, 0.25, 0.4982], ["Co", "4a", 0, 0, 0], ["O", "4c", 0.4695, 0.25, 0.5957], ["O", "8d", 0.2078, 0.5405, 0.6813]], "relaxed_in": "r²SCAN+U (U = 2.3 eV on Co)", "starting_structure": "a calculated one from the Materials Project"}, "ground_state": {"method": "r²SCAN+U", "program": "our DFT code", "energy_above_hull_meV_per_atom": 102, "magnetic_order": "antiferromagnetic", "kind_of_order_is_decided_in_this_method": false}, "notes_on_the_results": {"notes": ["No conductivity was calculated, since the Boltzmann equation needs every phonon to be real.", "There are imaginary modes at 5 of the 8 wavevectors that were calculated. The lowest calculated mode is 37i cm⁻¹ at Γ. It has 61% of its kinetic energy on O, 27% on Bi and 12% on Co, and moves the atoms mostly along b. O moves furthest. So the crystal would distort at 0 K, unless zero-point motion prevents it. Heat can make such a structure stable, which harmonic phonons can't show.", "The remaining notes are on the crystal's structure and ground state.", "Another structure of this formula, one from the Materials Project in space group P4mm, lies 59 meV per atom below the crystal."]}, "run_times": {"this_property": ["Our DFT code, r²SCAN+U single point, 81 runs (spin-polarised): from 22 s (20 atoms, 128 k-points) to 4.6 min (40 atoms, 64 k-points) on 16 vCPUs (AMD EPYC), summing to 3.2 h.", "Our DFT code, PBEsol+U single point, 4 runs (20 atoms, spin-polarised): from 17 s (24 k-points, light settings) to 25 s (36 k-points) on 4 vCPUs (AMD EPYC), summing to 80 s.", "Our DFT code, PBEsol+U single point, 2 runs (20 atoms, spin-polarised): 19 s (192 k-points) and 25 s (180 k-points) on 16 vCPUs (AMD EPYC).", "Our DFT code, PBEsol+U search for the lowest filling of the orbitals, 2 runs (20 atoms, 18 k-points, spin-polarised, light settings): 11 to 57 s each on 4 vCPUs (AMD EPYC).", "Our DFT code, PBEsol+U relaxation (20 atoms, 72 k-points, spin-polarised, 9 steps): 58 s on 16 vCPUs (AMD EPYC).", "Our DFT code, PBEsol+U single point with band energies, 2 runs (20 atoms, 180 k-points, spin-polarised): 22 s (bands at 41 k-points) and 37 s (bands at 183 k-points) on 16 vCPUs (AMD EPYC).", "Our DFT code, PBEsol+U DFPT permittivity and Born charges with their ground state (20 atoms, 180 k-points, 720-point k-mesh for the field's response in a reduced basis, spin-polarised): 10 min on 32 vCPUs (AMD EPYC).", "phonopy, phonon spectrum and thermal properties from given force constants (20 atoms): 8 s on 4 vCPUs (Intel Xeon).", "phonopy, phonon density of states from given force constants (20 atoms): 2 s on 4 vCPUs (Intel Xeon).", "Together these used 57 vCPU-hours."]}}